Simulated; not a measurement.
{"formula": "YNiZn2", "space_group": "Cmcm", "property": "electric field gradients and quadrupole couplings", "method": {"name": "r²SCAN", "program": "our DFT code", "known_error": "In our tests on 74 crystals, 83 quadrupole couplings of various elements lay typically 10% from the measured ones, and within 25% four times in five, though small ones can be far off."}, "notes": ["The gradients are for atoms at rest. Vzz is the tensor's principal value of largest size. A coupling is the size of eQVzz/h, for the isotope's tabulated quadrupole moment Q (Stone, IAEA, INDC(NDS)-0833, 2021). A site's number counts its element's sites in the structure's order.", "The gradient at Ni is less sure than the known error says. In our repeats of gradients over 0.3 × 10²¹ V/m² that passed our other checks, our DFT code's and VASP's sizes differed by over a quarter at 17 of 48 sites of Ni and 12 of 44 of Ir, against 4% of all others."], "caution": "Some of these results are doubtful; see the notes after them.", "values": {"sites": {"Y": {"Vzz_1e21_V_per_m2": 6.01, "asymmetry": 0.46}, "Ni": {"Vzz_1e21_V_per_m2": -2.05, "asymmetry": 0.6, "isotope": "61Ni", "quadrupole_coupling_size_MHz": 8.04, "highest_NQR_line_MHz": 4.25}, "Zn1": {"Vzz_1e21_V_per_m2": 6.97, "asymmetry": 0.8, "Vzz_axis": "along a", "isotope": "67Zn", "quadrupole_coupling_size_MHz": 20.6, "highest_NQR_line_MHz": 5.62}, "Zn2": {"Vzz_1e21_V_per_m2": -2.58, "asymmetry": 0.33, "Vzz_axis": "along b", "isotope": "67Zn", "quadrupole_coupling_size_MHz": 7.61, "highest_NQR_line_MHz": 2.24}}}, "structure": {"cell": {"a": 3.768, "b": 18.362, "c": 4.03}, "sites": [["Y", "4c", 0, 0.1127, 0.25], ["Ni", "4c", 0, 0.3319, 0.25], ["Zn", "4c", 0, 0.4625, 0.25], ["Zn", "4c", 0, 0.7483, 0.25]], "relaxed_in": "r²SCAN", "starting_structure": "a calculated one from the Alexandria database"}, "ground_state": {"method": "r²SCAN", "program": "our DFT code", "energy_above_hull_meV_per_atom": 36, "magnetic_order": "none"}, "notes_on_the_results": {"notes": ["At Y and Ni, a coarser mesh of k-points may change the gradient by up to a quarter, or by 0.04 × 10²¹ V/m² where it is small.", "Where the asymmetry is near 1, Vzz's sign and axis say little.", "The remaining notes are on the crystal's structure and ground state.", "Another structure of this formula, one from OQMD in space group Cmcm too but with its atoms arranged differently, lies 32 meV per atom below the crystal."]}, "run_times": {"this_property": ["Our DFT code, r²SCAN single point with electric field gradients, 2 runs (8 atoms): 9 s (1,404 k-points) and 16 s (3,000 k-points) on 16 vCPUs (AMD EPYC)."]}}